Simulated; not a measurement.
{"formula": "K2Cu(SO4)Cl2", "space_group": "Pnma", "property": "orbital make-up of the electronic states", "method": {"name": "r²SCAN+U (U = 3 eV on Cu), with Löwdin's projections of the states", "program": "our DFT code", "known_error": "In our tests on eleven compounds of Cr to Ni, VASP's U, which acts on other orbitals than our DFT code's, gave the d states 1 to 9 points more of the valence edge, in one made the lowest empty state another band's, and moved the d states' centre up by up to 0.4 eV and the anion's p down by up to 0.6 in the five where those were compared, while another choice of orbitals often changes a share by 10 to 60% of itself."}, "notes": ["Our DFT code projects the states on free atoms' orbitals, made orthogonal by Löwdin's method, and our own script averages over energy, so counts and shares are approximate.", "A shell's centre is the mean energy of the middle 80% of its filled states, over all its element's atoms, and its marks are the means around their 10% and 90% points. Its count includes its share of the bonds, so a formally empty shell has one too.", "What a shell has below the lowest energy that is counted, as in the 2s bands of N, O and F, is left out, so its count can be short.", "Energies are from the valence-band top, and states are counted down to −12 eV, or −17 for K 3p. A shell may have gaps between its marks, so its centre is a mean and needn't be a level. Weight in a distant band can pull a mark far out, and the centre too.", "The U lowers the filled states of the shell that it acts on and raises the empty ones, so these figures depend on its size.", "The shares of the highest filled and the lowest empty state are means over any states that are degenerate with them. Those within 0.3 eV can differ, since a flatter band nearby can outweigh that state.", "The rest of the states lies in shells that aren't named, such as most elements' outer s, or in no orbital, as between the atoms. Most metals' empty p shells aren't projected on, so their neighbours' counts and shares take in part of that weight.", "The remaining notes are on the crystal's structure and ground state.", "In our tests on ten oxides and oxychlorides of divalent Cu, the gap in r²SCAN with a U missed measured ones by 0.4 eV on average, and was from 1.0 too narrow to 0.4 too wide.", "r²SCAN+U can choose the wrong magnetic order, or give one to a crystal that really has none."], "caution": "The crystal's structure or ground state is in some doubt; see the notes after the results.", "structure": {"cell": {"a": 7.749, "b": 6.046, "c": 16.419}, "sites": [["K", "4c", 0.1175, 0.25, 0.2126], ["K", "4c", 0.1177, 0.25, 0.5954], ["Cu", "4c", 0.1196, 0.25, 0.9601], ["S", "4c", 0.1291, 0.25, 0.8016], ["Cl", "4c", 0.3389, 0.25, 0.0503], ["Cl", "4c", 0.3974, 0.25, 0.4527], ["O", "4c", 0.2754, 0.25, 0.8622], ["O", "4c", 0.4732, 0.25, 0.6429], ["O", "8d", 0.1323, 0.0507, 0.7511]], "relaxed_in": "r²SCAN+U (U = 3 eV on Cu)", "starting_structure": "a measured one from the Crystallography Open Database"}, "values": {"filled_shells": {"K 3p": {"electrons_per_atom": 6.0, "centre_eV": -11.26, "lower_mark_eV": -11.4, "upper_mark_eV": -11.2}, "Cu 3d": {"electrons_per_atom": 9.3, "centre_eV": -3.18, "lower_mark_eV": -4.7, "upper_mark_eV": -1.4}, "S 3p": {"electrons_per_atom": 1.2, "centre_eV": -6.33, "lower_mark_eV": -6.9, "upper_mark_eV": -4.2}, "Cl 3p": {"electrons_per_atom": 5.6, "centre_eV": -1.47, "lower_mark_eV": -3.2, "upper_mark_eV": -0.5}, "O 2p": {"electrons_per_atom": 4.9, "centre_eV": -3.13, "lower_mark_eV": -6.9, "upper_mark_eV": -0.7}}, "shares_within_0.3_eV_of_the_valence_band_top_percent": {"Cl 3p": 47, "O 2p": 34, "Cu 3d": 18, "the rest": 2}, "shares_within_0.3_eV_of_the_conduction_band_bottom_percent": {"Cu 3d": 59, "Cl 3p": 19, "O 2p": 18, "S 3p": 1, "the rest": 3}, "shares_of_the_highest_filled_state_percent": {"Cl 3p": 45, "O 2p": 38, "Cu 3d": 15, "the rest": 1}, "shares_of_the_lowest_empty_state_percent": {"Cu 3d": 60, "O 2p": 19, "Cl 3p": 17, "S 3p": 1, "the rest": 4}, "other_spins_edge_below_the_valence_band_top_eV": 0.2, "other_spins_edge_above_the_conduction_band_bottom_eV": 3.44, "top_and_bottom_have_opposite_spins": true}, "ground_state": {"method": "r²SCAN+U", "program": "our DFT code", "energy_above_hull_meV_per_atom": 0, "magnetic_order": "ferromagnetic", "kind_of_order_is_decided_in_this_method": false}, "notes_on_the_results": {"notes": ["The highest energy at which K 3p holds most of the states is −11.09 eV, and the next band begins 2.00 eV above that.", "The remaining notes are on the crystal's structure and ground state.", "The magnetic order is undecided, since the lowest states are too close to rank with confidence.", "The gap depends on the order: in r²SCAN+U and on the same k-points, another state, with opposed spins and no net moment, has a gap that is 0.12 eV wider.", "The electrons with a U may settle in several states, and this is the lowest that a search found in this cell."]}, "run_times": {"this_property": ["Our DFT code, r²SCAN+U single point with density of states (40 atoms, 48 k-points, 252-point k-mesh for the density of states, spin-polarised): 4.7 min on 16 vCPUs (AMD EPYC)."]}}